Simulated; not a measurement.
{"formula": "Mn3(P2O7)2", "space_group": "P-1", "property": "Bader charges", "method": {"name": "r²SCAN+U (U = 1.7 eV on Mn), with Bader's analysis of the density", "program": "our DFT code", "known_error": "In our tests on over 100 crystals, our DFT code's and VASP's mean charges of an element differed by 0.01 e in the median, and by about 0.3 e at most, in perchlorates, where our DFT code's match a calculation with all the electrons."}, "notes": ["Sites are numbered by element in the order of the structure's list, and are given only where an element's atoms differ by 0.05 e or more.", "A Bader charge is not an oxidation state: in a salt it's usually smaller, and in an alloy it also counts how the atoms share the space.", "Our own script averages the atoms' charges, and gives any maximum of the density on a bond between two like atoms of a non-metal or metalloid to those atoms.", "The remaining notes are on the crystal's structure and ground state.", "In our tests on oxides, the gap in r²SCAN with a U missed measured ones by 0.5 eV on average, and was about as often too wide as too narrow.", "r²SCAN+U can choose the wrong magnetic order, or give one to a crystal that really has none."], "caution": "The crystal's structure or ground state is in some doubt; see the notes after the results.", "structure": {"cell": {"a": 5.995, "b": 6.58, "c": 7.564, "alpha": 79.73, "beta": 73.62, "gamma": 74.79}, "sites": [["Mn", "1a", 0, 0, 0], ["Mn", "2i", 0.2467, 0.4675, 0.3378], ["P", "2i", 0.212, 0.6982, 0.6875], ["P", "2i", 0.3661, 0.3031, 0.9309], ["O", "2i", 0.061, 0.9019, 0.7644], ["O", "2i", 0.0811, 0.6141, 0.5734], ["O", "2i", 0.2161, 0.5353, 0.8713], ["O", "2i", 0.2458, 0.1468, 0.8872], ["O", "2i", 0.3367, 0.2964, 0.1358], ["O", "2i", 0.3771, 0.7165, 0.18], ["O", "2i", 0.46, 0.7008, 0.5747]], "relaxed_in": "r²SCAN+U (U = 1.7 eV on Mn)", "starting_structure": "a calculated one from the Materials Project"}, "values": {"mean_charges_e": {"Mn": 1.82, "P": 3.88, "O": -1.5}, "charges_of_unlike_sites_e": {"Mn1": 1.92, "Mn2": 1.77, "O1": -1.44, "O2": -1.47, "O3": -1.62, "O4": -1.45, "O5": -1.5, "O6": -1.51, "O7": -1.51}, "mean_basin_volumes_Å3": {"Mn": 10.4, "P": 2.8, "O": 15.8}}, "ground_state": {"method": "r²SCAN+U", "program": "our DFT code", "energy_above_hull_meV_per_atom": 60, "magnetic_order": "ferromagnetic", "kind_of_order_is_decided_in_this_method": false}, "notes_on_the_results": {"notes": ["The basins leave out 4% of the cell, where the density is under 0.001 electrons per bohr³.", "The remaining notes are on the crystal's structure and ground state.", "Another structure of this formula, one from the Materials Project in space group P2_1/c, lies 36 meV per atom below the crystal.", "The magnetic order is undecided, since the lowest states are too close to rank with confidence.", "The gap depends on the order: in r²SCAN+U and on the same k-points, another state, with opposed spins and no net moment, has a gap of 0.27 eV."]}, "run_times": {"this_property": ["Our DFT code, r²SCAN+U single point with Bader charges (21 atoms, 384 k-points, spin-polarised): 2.2 min on 16 vCPUs (AMD EPYC)."]}}